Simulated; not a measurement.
{"property": "capture of carriers at a defect's level", "host": "monoclinic ZrO₂", "formula": "ZrO2", "space_group": "P2_1/c", "defect": "Os on a site of Zr", "symbol": "Os_Zr", "level": "(-2/-3)", "method": "Every value is calculated by DFT, and not measured, in our plane-wave PAW DFT code. Each is under its method's name: the screened hybrid HSE06; DD-r²SCAN, which is r²SCAN with a share of 1/ε∞ = 0.206 of unscreened exact exchange; the middle-range hybrid HISS; or plain r²SCAN, whose gap is too narrow. The cell has 144 sites, on r²SCAN's lattice, with one mean-value k-point and smooth cutoffs centred on 510 eV (HSE06 and HISS) and 540 eV (DD-r²SCAN and r²SCAN). Each charge's start came from a search of many sites, shapes and spins in r²SCAN and HSE06. HSE06 relaxed those starts. To find two states that a downhill path joins, one charge's structure is then given the other charge and relaxed. Each method relaxed both states at those spins, and followed each along the line through the minima, with closed shells kept unpolarised. Lower electronic states were searched for at both minima's structures, and not at the other points. The points take a looser SCF tolerance than the default, which moved a test's energy by under 0.2 meV. Where the carrier leaves its orbital on the defect, the difference of the two curves is extended as a straight line. Levels have Kumagai and Oba's correction (Phys. Rev. B 89, 195205), and count from that method's own band edges. The ions beyond the cell are added, as a second vibration that a point charge displaces, to the relaxation energies, Huang–Rhys factors, light, barriers and cross-sections. Cross-sections follow Alkauskas, Yan and Van de Walle (Phys. Rev. B 90, 075202), on each method's anharmonic curves. All take HSE06's electron–phonon coupling with the bands within 26 meV of the edge, uncorrected for the cell's charge, and a point charge's Sommerfeld factor at HSE06's harmonic mean mass. That analysis is by our own code. There is no spin–orbit coupling, dispersion term, vibrational entropy or narrowing of the gap by vibrations.", "lab_check": {"result": "This kind missed most of the marks that were set before it was compared with measurements. Only its levels passed. The figures are HSE06's, mostly for Si, Ge and GaN, and no gate oxide or silicon nitride was checked.", "levels": "Passed in HSE06 and DD-r²SCAN, and missed in the other two. 55 of 57 were found, and missed by 0.13 eV on average (10% of the gap), and by up to 0.67. DD-r²SCAN's missed by 0.13, HISS's by 0.18 and r²SCAN's by 0.28. Differences within a host missed by 0.14 eV, which is 90% of their mean size, though those over 0.2 eV had the right sign in 93% of pairs. The only three in oxides (Ga₂O₃ and ZnO) were all about 0.4 eV too shallow (34 to 71% of their depth). HSE06's gaps of GaN and AlN are 8% too narrow, and the other hybrids' 5 to 16% too wide. Oxides' gaps may be further off.", "relaxation_energies": "Missed. 20 were too large by 0.17 eV on average (53% of the measured mean), as an offset and not a factor, and the other hybrids' were larger still. In GaN about 0.07 eV of that comes from how the measured ones are defined. Changes within a host were good to 28%, and those over 0.1 eV had the right sign in 96% of pairs. Ten phonon energies were 37% too low, largely as they leave out the ions beyond the cell.", "light": "Missed. All 16 energies were too low, by 0.45 eV on average (17%; DD-r²SCAN's missed by 12% and HISS's by 11%) and by up to 1.3 in ZnO, though changes over 0.2 eV within a host all had the right sign. Ten widths in GaN were within 11% on average, but their order was unreliable.", "cross_sections": "Missed badly. 30 of 44 got a value. The 16 that release under three times their relaxation energy were off by a median factor of 10, and by up to 10⁵. The other 14 were off by a median factor of about 6,000, and by up to 10¹⁰ or more, nearly all too low, as were all 7 at attractive centres.", "barriers": "Missed. The cross-sections' own had a value for only 11, which missed by 0.02 eV on average, or as much as their size. Of the 16 classical barriers on the curves, 8 were under 0.1 eV, and the rest were 0.12 to 2.3 eV. So a high barrier or a small cross-section here doesn't show that the real capture is slow."}, "known_error": "A random sample, of 69 levels of 25 defects, was repeated in HSE06 in a cell about twice as large, at one k-point. In gaps over 2 eV the levels moved by 0.3% of the gap on average, the relaxation energies by 1.5% of their mean and the barriers by 5% of theirs. In narrower gaps those were 1.3%, 7% and 27%, the last mostly in a few cases. Cross-sections typically moved under twofold, but at worst by over 10⁵ (in Ge). By the later, fuller set of those repeats, about one in nine distances between the minima, and one in seven Huang–Rhys factors, moved by 10% or more. Searching 26 crossings in all coordinates changed their barriers by about 20% of their mean, and lowered 5 by over 0.1 eV. In a small cell, VASP's HSE06 repeated 172 sums of the two relaxation energies to 0.3% of their mean in the wider gaps, and to 0.5% in the narrower. In one more it ended in another electronic state, and was 55% higher. A barrier that rests on an extended curve is rough. Searching 47 defects again, with three times the random moves, found a state that was over 0.1 eV lower at 5 of their 154 stable charges (3%), all in oxides.", "definitions": "Q is the mass-weighted distance along the straight line from the higher charge's minimum (x = 0) to the lower's (x = 1). A charge's relaxation energy is its energy at the other's structure above its own minimum. Its phonon energy is from the cell's curvature along Q about that minimum, and its Huang–Rhys factor counts the phonons in its relaxation. A barrier on the curves is the least classical energy at which the two states meet, with the carrier at its band's edge. Tunnelling or a crossing off the line can make a real activation energy far lower, and a repulsive centre's field adds to it. Marcus's is (released − λ)²/4λ, for the mean relaxation energy λ, where the two are within twofold. A capture is inverted if it releases more than the final charge's relaxation energy. Light's energies are vertical ones, between the level and that band's edge. They're given where they lie in the gap and both charges keep the carrier on the defect, and don't show that it glows. A width is at half height, for a Gaussian. It takes one vibration along the line for all those in the cell, and so is narrower than they would give wherever soft and stiff ones both take part. A cross-section is for direct capture by many phonons alone, into one final structure, and is the coefficient over √(3kT/m), with the density-of-states mass. It leaves out capture through excited or hydrogen-like states, other vibrations, Auger capture and light, so a real one can be far larger. The carrier is taken to be in its band, though many oxides trap holes by themselves. A host's atom between the sites, with an empty site beside it, has sometimes just swung aside by about 1 Å, with its bonds whole. A small v is a vacancy.", "notes_with_values_in_HSE06_unless_they_name_another_method": ["In this host HSE06 traps a hole with no defect, about 0.18 eV from its band's edge. So a defect binds one only by as much as its level is deeper than that.", "Some of these results are doubtful; see the notes after them."], "band_gap_eV": {"HSE06": 5.29, "DD-r²SCAN": 6.01, "HISS": 6.14, "r²SCAN": 4.15}, "level_above_valence_band_eV": {"HSE06": 3.61, "DD-r²SCAN": 5.09, "HISS": 5.57, "r²SCAN": 2.77}, "distance_between_the_minima_u½Å": {"HSE06": 2.37, "DD-r²SCAN": 17.95, "HISS": 17.79, "r²SCAN": 1.89}, "longest_move_of_an_atom_Å": {"HSE06": 0.13, "DD-r²SCAN": 1.24, "HISS": 1.23, "r²SCAN": 0.19}, "part_of_each_relaxation_energy_from_ions_beyond_the_cell_eV": 0.27, "states": [{"charge": -2, "net_spin_μB": 0, "structure_in_HSE06": "One Os lies 0.83 Å from a 7-fold site of Zr, with 4 O at 1.89 to 2.08 Å and 1 Zr at 2.80 Å.", "relaxation_energy_eV": {"HSE06": 0.86, "DD-r²SCAN": 2.1, "HISS": 2.17, "r²SCAN": 0.76}, "phonon_energy_meV": {"HSE06": 28, "DD-r²SCAN": 21, "HISS": 21, "r²SCAN": 33}, "Huang_Rhys_factor": {"HSE06": 24.0, "DD-r²SCAN": 89.0, "HISS": 93.0, "r²SCAN": 18.0}}, {"charge": -3, "net_spin_μB": 1, "structure_in_HSE06": "One Os lies 0.95 Å from a 7-fold site of Zr, with 4 O at 1.97 to 2.09 Å and 1 Zr at 2.64 Å.", "relaxation_is_a_rough_one_from_an_extended_curve_in": "DD-r²SCAN and HISS", "relaxation_energy_eV": {"HSE06": 0.96, "DD-r²SCAN": 3.06, "HISS": 3.38, "r²SCAN": 0.79}, "phonon_energy_meV": {"HSE06": 34, "DD-r²SCAN": 21, "HISS": 21, "r²SCAN": 35}, "Huang_Rhys_factor": {"HSE06": 23.0, "DD-r²SCAN": 140.0, "HISS": 150.0, "r²SCAN": 18.0}}], "electron_capture": {"reaction": "Os_Zr(-2) + e⁻ → Os_Zr(-3)", "centre": "repulsive", "energy_released_eV": {"HSE06": 1.68, "DD-r²SCAN": 0.92, "HISS": 0.56, "r²SCAN": 1.39}, "Marcus's_barrier_eV": {"HSE06": 0.16, "DD-r²SCAN": 0.27, "HISS": 0.44, "r²SCAN": 0.12}, "emitted_light_eV": {"HSE06": 0.71, "r²SCAN": 0.6}, "its_width_at_0_K_eV": {"HSE06": 0.5, "r²SCAN": 0.48}, "absorbed_light_that_frees_the_carrier_eV": {"HSE06": 2.54, "DD-r²SCAN": 3.02, "HISS": 2.74, "r²SCAN": 2.15}, "direct_multiphonon_cross_section_at_300_K_cm²": {"HSE06": 1.5e-19, "r²SCAN": 1.6e-19}, "in_HSE06": {"coupling_eV_per_u½Å": 0.022, "coupling_taken_at": "Os_Zr(-3)", "Sommerfeld_factor_at_300_K": 0.00028, "coefficient_at_300_K_cm³_per_s": 1e-12, "cross_section_cm²": {"150 K": 5.3e-21, "450 K": 9.3e-19}, "its_activation_energy_near_300_K_eV": 0.12}}, "hole_capture": {"reaction": "Os_Zr(-3) + h⁺ → Os_Zr(-2)", "centre": "attractive", "energy_released_eV": {"HSE06": 3.61, "DD-r²SCAN": 5.09, "HISS": 5.57, "r²SCAN": 2.77}, "barrier_rests_on_an_extended_curve_in": "HSE06 and r²SCAN", "barrier_on_the_curves_eV": {"HSE06": "over 2.5", "DD-r²SCAN": "not found, as too few points count", "HISS": "not found, as too few points count"}, "Marcus's_barrier_eV": {"HSE06": 2.0, "DD-r²SCAN": 0.61, "HISS": 0.7, "r²SCAN": 1.29}, "emitted_light_eV": {"HSE06": 2.75, "DD-r²SCAN": 2.99, "HISS": 3.4, "r²SCAN": 2.01}, "its_width_at_0_K_eV": {"HSE06": 0.47, "DD-r²SCAN": 0.39, "HISS": 0.39, "r²SCAN": 0.47}, "absorbed_light_that_frees_the_carrier_eV": {"HSE06": 4.58, "r²SCAN": 3.55}, "doubts_on_the_cross_section": "In HSE06 the capture releases over three times its relaxation energy, where one vibration gives far too little, and other routes usually take over. An attractive centre often captures much faster through its hydrogen-like states.", "direct_multiphonon_cross_section_at_300_K_cm²": {"HSE06": "under 1e-24", "r²SCAN": 4.1e-24}, "in_HSE06": {"coupling_eV_per_u½Å": 0.012, "coupling_taken_at": "Os_Zr(-2)", "Sommerfeld_factor_at_300_K": 39.0}}, "agreement_between_methods": {"the_level_lies": {"in the gap's upper half": "HSE06, DD-r²SCAN, HISS and r²SCAN"}, "the_lower_barrier_on_the_curves_is": {"the electron's": "HSE06 and r²SCAN"}, "the_electron's_capture_is": {"inverted": "HSE06 and r²SCAN", "not inverted": "DD-r²SCAN and HISS"}, "the_hole's_capture_is": {"inverted": "HSE06, DD-r²SCAN, HISS and r²SCAN"}, "range_of_λ_among_the_hybrids_as_percent_of_its_mean": 89}, "atoms_in_HSE06": {"orbital_that_takes_the_carrier": "By Löwdin's projections at x = 0.5 and one k-point, which can make like atoms differ, it has 77% on Os1 (mostly d) and 7% on O1 (mostly p), and 1% on the half of the atoms that is furthest from the defect.", "bonds_and_near_distances_that_change_most_Å_from_-2_to_-3": ["Zr1–Os1 2.796 → 2.637", "Zr1–O7 2.202 → 2.299", "O1–Os1 1.891 → 1.966", "Zr3–O2 2.149 → 2.090", "O5–Zr1 2.275 → 2.333", "O6–Zr2 2.085 → 2.142"], "columns": "atom | place at x = 0, in Å from the defect's middle | move to x = 1, in Å | moments at x = 0 and 1, in μB | Bader charges likewise", "nearest_atoms": ["Os1 | 0.00 0.00 0.00 | 0.00 -0.01 0.12 | 0.00 0.90 | 1.20 0.85", "O1 | -0.99 -1.60 -0.13 | 0.04 -0.09 -0.09 | 0.00 0.06 | -1.22 -1.26", "O2 | 0.92 1.60 0.65 | 0.04 0.08 0.00 | 0.00 0.05 | -1.32 -1.33", "O3 | -1.53 1.01 -0.94 | 0.00 -0.02 0.05 | 0.00 0.01 | -1.27 -1.29", "O4 | 1.53 -1.12 0.86 | 0.04 -0.03 0.00 | 0.00 0.01 | -1.32 -1.31", "Zr1 | -0.22 -2.12 1.80 | -0.03 0.04 -0.07 | 0.00 -0.03 | 2.64 2.54", "Zr2 | 2.03 0.44 2.27 | -0.07 -0.01 -0.05 | 0.00 -0.03 | 2.69 2.62", "Zr3 | 2.50 2.60 -0.42 | 0.00 -0.01 0.00 | 0.00 0.01 | 2.73 2.72", "O5 | 0.91 -1.10 3.49 | 0.00 0.01 0.01 | 0.00 0.00 | -1.40 -1.40", "O6 | 3.76 -0.68 2.57 | 0.00 0.00 -0.01 | 0.00 0.00 | -1.34 -1.34", "O7 | 0.49 -3.64 3.23 | 0.01 -0.01 0.01 | 0.00 0.00 | -1.40 -1.40"]}, "curves_in_HSE06": {"columns": "x | Q in u½Å | the cell's energy in eV above its own minimum, of Os_Zr(-2) | of Os_Zr(-3). Brackets mark a point that the curve leaves out, as one charge's electrons are changing their state there or before it, and a dash one that wasn't obtained.", "points": ["-2.45 | -5.80 | 2.595 | –", "-1.79 | -4.24 | 1.416 | (3.200)", "-1.10 | -2.60 | 0.565 | (2.067)", "-0.50 | -1.17 | 0.126 | 1.429", "0.00 | 0.00 | 0.000 | 0.693", "0.25 | 0.59 | 0.035 | 0.404", "0.50 | 1.18 | 0.144 | 0.185", "0.75 | 1.78 | 0.329 | 0.047", "1.00 | 2.37 | 0.590 | 0.000", "1.43 | 3.39 | 1.248 | 0.150", "1.86 | 4.40 | 2.201 | 0.604", "2.30 | 5.45 | 3.522 | 1.399", "2.77 | 6.56 | (5.278) | 2.616"]}, "host_crystal": {"primitive_cell_Å": ["5.1534 0.0000 -0.0098", "0.0000 5.2249 0.0000", "-0.8617 0.0000 5.2606"], "supercell_matrix": [[-1, -2, -1], [1, -2, 1], [-2, 1, 1]], "nearest_image_Å": 12.5, "means_over_directions_in_r²SCAN": {"optical_permittivity": 4.86, "static_permittivity": 20.1, "mean_longitudinal_optical_phonon_meV": 87}, "masses_of_one_band_and_valley_in_HSE06": {"electron": {"density_of_states": 3.1, "harmonic_mean": 1.4}, "hole": {"density_of_states": 3.3, "harmonic_mean": 2.6}}}, "notes_on_the_results": {"notes_with_values_in_HSE06_unless_they_name_another_method": ["This Os_Zr(-2) lies 1.14 eV above the lowest that was found at that charge, and so is metastable. The level between the two charges' lowest states is at 4.76 eV from the valence band's edge.", "At its own structure Os_Zr(-2) has a lower electronic state than the one whose values are given: by 0.70 eV in HSE06 (net spin 2 μB) and 0.58 eV in r²SCAN (net spin 2 μB).", "At the other charge's structure Os_Zr(-2) has a lower electronic state than the one whose values are given: by 0.78 eV in HSE06 (net spin 2 μB), 0.94 eV in DD-r²SCAN (net spin 2 μB), 0.85 eV in HISS (net spin 2 μB) and 0.75 eV in r²SCAN (net spin 2 μB).", "Os_Zr(-3) is never the lowest charge (a negative U), by at least 0.17 eV: -2 and -4 are equal at 4.59 eV from the valence band's edge.", "In DD-r²SCAN and HISS an atom ended over 0.25 Å from its start, so the values are for another structure than HSE06's.", "In DD-r²SCAN and HISS an atom moves by over 0.6 Å, so one straight vibration describes the change only roughly."]}, "run_times": ["HSE06 relaxation and search for lower electronic states in our DFT code, 4 runs (144 atoms): 32 to 59 s each on one H100.", "HSE06 in our DFT code: both charges' relaxations, the points of both curves, and the searches for lower electronic states (144 atoms): 269 s on one H100.", "HSE06 relaxation of the perfect supercell, and band edges in the primitive cell, in our DFT code (144 atoms): 16 s on one H200.", "HSE06 electron–phonon couplings with the band edges in our DFT code (144 atoms): 155 s on one H100.", "DD-r²SCAN in our DFT code: both charges' relaxations, the points of both curves, and the searches for lower electronic states (144 atoms): 413 s on one H100.", "DD-r²SCAN relaxation of the perfect supercell, and band edges in the primitive cell, in our DFT code (144 atoms): 24 s on one H200.", "HISS in our DFT code: both charges' relaxations, the points of both curves, and the searches for lower electronic states (144 atoms): 457 s on one H100.", "HISS relaxation of the perfect supercell, and band edges in the primitive cell, in our DFT code (144 atoms): 33 s on one H200.", "r²SCAN in our DFT code: both charges' relaxations, the points of both curves, and the searches for lower electronic states (144 atoms): 747 s on 32 vCPUs (AMD EPYC).", "r²SCAN relaxation of the perfect supercell, and band edges in the primitive cell, in our DFT code (144 atoms): 12 s on 32 vCPUs (AMD EPYC)."]}